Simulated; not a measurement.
{"formula": "Rh(Se2O5)(SeO4)", "space_group": "Cc", "property": "relaxed structure and formation energy", "method": {"name": "r²SCAN", "program": "dft", "known_error": "On oxides and halides in our tests, it missed measured formation enthalpies by 0.07 eV per atom and volumes by 1% on average. Its competing phases and elements may have used any of our builds. Put on one zero, their energies agreed within 0.13 meV per atom in nine of ten, but about one magnetic run in fifty ended in another state."}, "notes": ["A learned potential took the relaxation's first steps, and DFT finished it. No distortion of lower symmetry was looked for, except any that an order of spins or orbitals brings, so the crystal may be unstable against one.", "The hull is built from a list of measured and predicted phases of these elements, in the same method. Most of those were relaxed by a learned potential and then loosely by DFT, which in a few left the potential's cell as it was.", "In our tests the cohesive energies of 22 transition metals missed by 0.4 eV per atom on average, and a compound carries its elements' errors in proportion.", "A label such as Se1 counts that element's sites, in the structure's order.", "The formation energy is relative to fcc Rh, trigonal Se and O₂ molecules.", "Our list of phases has no other structure of this formula, so none was compared.", "The calculation leaves out spin–orbit coupling, which is strong on Rh, and can change or remove the moments, and with them the order and any gap.", "r²SCAN can choose the wrong magnetic order, or give one to a crystal that really has none."], "caution": "Some of these results are doubtful; see the notes after them.", "structure": {"cell": {"a": 13.481, "b": 6.633, "c": 9.297, "beta": 119.03}, "sites": [["Rh", "4a", 0, 0.2031, 0], ["Se", "4a", 0.1043, 0.4531, 0.7882], ["Se", "4a", 0.2592, 0.0274, 0.2963], ["Se", "4a", 0.3675, 0.3802, 0.719], ["O", "4a", 0.018, 0.2806, 0.8017], ["O", "4a", 0.0233, 0.4781, 0.0833], ["O", "4a", 0.1427, 0.3647, 0.418], ["O", "4a", 0.1655, 0.1216, 0.1097], ["O", "4a", 0.2116, 0.3357, 0.7927], ["O", "4a", 0.3373, 0.2436, 0.3575], ["O", "4a", 0.3513, 0.1085, 0.732], ["O", "4a", 0.4554, 0.4245, 0.9252], ["O", "4a", 0.4824, 0.3728, 0.6883]], "relaxed_in": "r²SCAN", "before_relaxation": {"source": "a calculated one from the Alexandria database", "space_group": "Cc", "cell": {"a": 13.667, "b": 6.769, "c": 9.506, "beta": 119.04}, "sites": [["Rh", "4a", 0, 0.2065, 0], ["Se", "4a", 0.1059, 0.4516, 0.7887], ["Se", "4a", 0.2584, 0.0258, 0.2933], ["Se", "4a", 0.3679, 0.38, 0.7203], ["O", "4a", 0.0191, 0.2797, 0.8031], ["O", "4a", 0.0253, 0.4804, 0.0839], ["O", "4a", 0.1467, 0.3673, 0.4186], ["O", "4a", 0.166, 0.124, 0.1089], ["O", "4a", 0.2127, 0.3296, 0.7926], ["O", "4a", 0.3379, 0.2412, 0.3581], ["O", "4a", 0.3525, 0.1086, 0.7327], ["O", "4a", 0.4568, 0.4267, 0.9234], ["O", "4a", 0.482, 0.3727, 0.6859]]}}, "values": {"formation_energy_eV_per_atom": -0.629, "energy_above_hull_meV_per_atom": 82, "cohesive_energy_eV_per_atom": 3.6, "band_gap_eV": 0.3, "gap_is_direct": true, "least_direct_gap_eV": 0.3, "density_g_per_cm3": 4.42, "volume_Å3_per_atom": 13.98, "magnetic_order": "ferromagnetic", "kind_of_order_is_decided_in_this_method": true, "net_moment_μB_per_formula_unit": 1.0, "dimensions_of_bonding": 3, "is_polar": true, "nearest_neighbours_Å": {"Se–O": 1.61, "Rh–O": 1.94}, "neighbours": {"Rh": "6 O at 1.94 to 2.04 Å [RhO₆ octahedron, angles 83 to 97°]", "Se1": "4 O at 1.61 to 1.73 Å [SeO₄ tetrahedron, angles 100 to 116°]", "Se2 and Se3": "3 O at 1.69 to 1.85 Å [SeO₃ trigonal pyramid]", "O1, O2, O4, O6, O8 and O9": "1 Se at 1.68 to 1.73 Å and 1 Rh at 1.94 to 2.04 Å (Se–O–Rh 119 to 135°)", "O3 and O5": "1 Se at 1.61 to 1.63 Å", "O7": "2 Se at 1.83 and 1.85 Å (128° apart)"}, "lowest_mixture_of_other_formulas": [{"formula": "SeO2", "space_group": "P4_2/mbc", "share_of_atoms": 0.692, "formation_energy_eV_per_atom": -0.705, "structure_is_from": "the Materials Project"}, {"formula": "RhO2", "space_group": "P4_2/mnm", "share_of_atoms": 0.231, "formation_energy_eV_per_atom": -0.956, "structure_is_from": "the Materials Project"}, {"formula": "O2", "space_group": "C2/m", "share_of_atoms": 0.077, "formation_energy_eV_per_atom": -0.028, "structure_is_from": "the Materials Project"}], "energy_above_that_mixture_meV_per_atom": 82}, "notes_on_the_results": {"notes": ["Through its 6 O, Rh shares corners with 6 Se. Through its 4 O, Se1 shares corners with 2 Rh. Through their 3 O, Se2 and Se3 each share corners with 2 Rh and 1 Se (Se–O–Se 128°).", "The band gap is direct, at the zone-boundary point k = (0.5, 0.5, −0.5). Both edges of the gap belong to the minority spin. The valence bands are as high at a point near k = (0.43, 0.04, −0.29), to within 0.01 eV. Here k is in the reciprocal axes of the conventional cell.", "Without a U, the gap in r²SCAN of a compound with moments on an open d shell can be several times too narrow."]}, "run_times": {"relaxation_and_ground_state": ["The learned potential PET-MAD, first guess at the structure, which DFT may not use (26 atoms): 21 s on 4 vCPUs (AMD EPYC).", "r²SCAN single point, 21 runs: from 11 s (26 atoms, 60 k-points, light settings) to 5.6 min (104 atoms, 36 k-points, spin-polarised) on 16 vCPUs (AMD EPYC), summing to 18 min.", "r²SCAN relaxation (26 atoms, 60 k-points, spin-polarised, 9 steps): 63 s on 16 vCPUs (AMD EPYC).", "r²SCAN single point with band energies, 3 runs (26 atoms, 144 k-points, spin-polarised): from 55 s (bands at 31 k-points) to 65 s (bands at 108 k-points) on 16 vCPUs (AMD EPYC), summing to 3.0 min.", "Together these used 5.8 vCPU-hours."]}}